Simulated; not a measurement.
{"formula": "Ho3CuSnS7", "space_group": "P6_3", "property": "infrared spectrum", "method": {"name": "r²SCAN, from the harmonic vibrations at Γ and the Born charges", "program": "our DFT code", "known_error": "In our tests of r²SCAN on 200 measured infrared and Raman lines of 41 crystals, half of the frequencies were within 1.6% and nine in ten within 7%, soft ones worst, but no intensity was compared with a measurement; none of those tests used our PAW files with 4f in the core."}, "notes": ["By symmetry, the optical modes are 12E2, seen in Raman spectra alone; 11A + 11E1, seen in both Raman and infrared spectra; and 12B, seen in neither.", "Only a few kinds of bond are examined in naming a mode's motion, so it may also stretch others.", "The lines are at their harmonic, transverse frequencies. Stability away from Γ wasn't calculated. Intensities are areas, averaged over directions and for a mole of the formula as it's written. A relative one has the largest as 100, and is null where symmetry forbids the line. Brackets give the direction of the field that is absorbed. Only the main shares of the kinetic energy are given.", "The values leave out spin–orbit coupling.", "The remaining notes are on the crystal's structure and ground state.", "Ho is calculated as trivalent, with its 4f electrons held in the core, so their moment and levels are left out. Its PAW file is pslibrary's, regenerated with an added f projector that was set by agreement with VASP.", "r²SCAN puts Cu's and Ag's filled d levels too high, so such a compound's gap is typically 0.6 to 1.1 eV too narrow, and can close.", "The ground state's values with spin–orbit coupling are our DFT code's without it, plus the changes that VASP finds in r²SCAN, since our DFT code can't add it with our PAW files that hold 4f electrons in the core."], "caution": "Some of these results are doubtful; see the notes after them.", "structure": {"cell": {"a": 9.67, "c": 6.24}, "sites": [["Ho", "6c", 0.1542, 0.3603, 0], ["Cu", "2a", 0, 0, 0.1189], ["Sn", "2b", "1/3", "2/3", 0.4354], ["S", "2b", "1/3", "2/3", 0.8172], ["S", "6c", 0.082, 0.5599, 0.2533], ["S", "6c", 0.1178, 0.2621, 0.5842]], "relaxed_in": "r²SCAN", "starting_structure": "a calculated one from the Materials Project"}, "values": {"infrared_active_lines": 22, "strongest_line_cm-1": 203, "its_intensity_km_per_mol": 1171, "total_intensity_km_per_mol": 4513, "highest_polar_longitudinal_frequency_cm-1": 399, "lines": [{"frequency_cm-1": 33, "symmetry": "A (∥ c)", "relative_intensity": 0, "raman_active": true, "kinetic_energy": "Ho 88%"}, {"frequency_cm-1": 57, "symmetry": "B", "relative_intensity": null, "raman_active": false, "kinetic_energy": "Cu 95%"}, {"frequency_cm-1": 61, "symmetry": "E2", "relative_intensity": null, "raman_active": true, "kinetic_energy": "Ho 83%"}, {"frequency_cm-1": 71, "symmetry": "E1 (⊥ c)", "relative_intensity": 0, "raman_active": true, "kinetic_energy": "Ho 81%"}, {"frequency_cm-1": 71, "symmetry": "B", "relative_intensity": null, "raman_active": false, "kinetic_energy": "Ho 93%"}, {"frequency_cm-1": 72, "symmetry": "A (∥ c)", "relative_intensity": 2, "raman_active": true, "kinetic_energy": "Cu 89%"}, {"frequency_cm-1": 78, "symmetry": "E2", "relative_intensity": null, "raman_active": true, "kinetic_energy": "Ho 48%, Sn 40%"}, {"frequency_cm-1": 83, "symmetry": "B", "relative_intensity": null, "raman_active": false, "kinetic_energy": "Ho 58%, Sn 28%"}, {"frequency_cm-1": 86, "symmetry": "E1 (⊥ c)", "relative_intensity": 3, "raman_active": true, "kinetic_energy": "Sn 49%, Ho 36%"}, {"frequency_cm-1": 90, "symmetry": "E2", "relative_intensity": null, "raman_active": true, "kinetic_energy": "Ho 87%"}, {"frequency_cm-1": 96, "symmetry": "E2", "relative_intensity": null, "raman_active": true, "kinetic_energy": "Ho 44%, Sn 33%, S 18%"}, {"frequency_cm-1": 99, "symmetry": "E1 (⊥ c)", "relative_intensity": 3, "raman_active": true, "kinetic_energy": "Ho 65%, Cu 17%"}, {"frequency_cm-1": 110, "symmetry": "E2", "relative_intensity": null, "raman_active": true, "kinetic_energy": "Cu 55%, S 30%"}, {"frequency_cm-1": 116, "symmetry": "E1 (⊥ c)", "relative_intensity": 21, "raman_active": true, "kinetic_energy": "Ho 38%, Cu 38%, S 24%"}, {"frequency_cm-1": 118, "symmetry": "A (∥ c)", "relative_intensity": 3, "raman_active": true, "kinetic_energy": "Sn 49%, S 26%, Ho 25%"}, {"frequency_cm-1": 120, "symmetry": "B", "relative_intensity": null, "raman_active": false, "kinetic_energy": "Ho 91%"}, {"frequency_cm-1": 141, "symmetry": "A (∥ c)", "relative_intensity": 5, "raman_active": true, "kinetic_energy": "Ho 93%"}, {"frequency_cm-1": 147, "symmetry": "B", "relative_intensity": null, "raman_active": false, "kinetic_energy": "Ho 40%, Sn 39%, S 20%"}, {"frequency_cm-1": 171, "symmetry": "B", "relative_intensity": null, "raman_active": false, "kinetic_energy": "S 92%"}, {"frequency_cm-1": 180, "symmetry": "A (∥ c)", "relative_intensity": 0, "raman_active": true, "kinetic_energy": "S 93%"}, {"frequency_cm-1": 186, "symmetry": "E2", "relative_intensity": null, "raman_active": true, "kinetic_energy": "S 85%"}, {"frequency_cm-1": 194, "symmetry": "E1 (⊥ c)", "relative_intensity": 31, "raman_active": true, "kinetic_energy": "S 88%"}, {"frequency_cm-1": 197, "symmetry": "A (∥ c)", "relative_intensity": 82, "raman_active": true, "kinetic_energy": "S 76%"}, {"frequency_cm-1": 203, "symmetry": "E1 (⊥ c)", "relative_intensity": 100, "raman_active": true, "kinetic_energy": "S 89%"}, {"frequency_cm-1": 209, "symmetry": "A (∥ c)", "relative_intensity": 0, "raman_active": true, "kinetic_energy": "S 87%"}, {"frequency_cm-1": 211, "symmetry": "E2", "relative_intensity": null, "raman_active": true, "kinetic_energy": "S 95%"}, {"frequency_cm-1": 212, "symmetry": "E1 (⊥ c)", "relative_intensity": 30, "raman_active": true, "kinetic_energy": "S 91%"}, {"frequency_cm-1": 217, "symmetry": "B", "relative_intensity": null, "raman_active": false, "kinetic_energy": "S 92%"}, {"frequency_cm-1": 228, "symmetry": "E2", "relative_intensity": null, "raman_active": true, "kinetic_energy": "S 92%"}, {"frequency_cm-1": 230, "symmetry": "E1 (⊥ c)", "relative_intensity": 42, "raman_active": true, "kinetic_energy": "S 92%"}, {"frequency_cm-1": 237, "symmetry": "E2", "relative_intensity": null, "raman_active": true, "kinetic_energy": "S 95%"}, {"frequency_cm-1": 243, "symmetry": "A (∥ c)", "relative_intensity": 4, "raman_active": true, "kinetic_energy": "S 92%"}, {"frequency_cm-1": 246, "symmetry": "B", "relative_intensity": null, "raman_active": false, "kinetic_energy": "S 97%"}, {"frequency_cm-1": 268, "symmetry": "B", "relative_intensity": null, "raman_active": false, "kinetic_energy": "S 97%"}, {"frequency_cm-1": 268, "symmetry": "E2", "relative_intensity": null, "raman_active": true, "kinetic_energy": "S 94%"}, {"frequency_cm-1": 281, "symmetry": "E1 (⊥ c)", "relative_intensity": 13, "raman_active": true, "kinetic_energy": "S 97%"}, {"frequency_cm-1": 320, "symmetry": "B", "relative_intensity": null, "raman_active": false, "kinetic_energy": "S 99%", "motion": "stretches Cu–S"}, {"frequency_cm-1": 328, "symmetry": "A (∥ c)", "relative_intensity": 6, "raman_active": true, "kinetic_energy": "S 99%", "motion": "stretches Cu–S"}, {"frequency_cm-1": 333, "symmetry": "E2", "relative_intensity": null, "raman_active": true, "kinetic_energy": "S 74%, Cu 24%", "motion": "stretches Cu–S"}, {"frequency_cm-1": 335, "symmetry": "E1 (⊥ c)", "relative_intensity": 3, "raman_active": true, "kinetic_energy": "S 73%, Cu 25%", "motion": "stretches Cu–S"}, {"frequency_cm-1": 349, "symmetry": "A (∥ c)", "relative_intensity": 2, "raman_active": true, "kinetic_energy": "S 100%"}, {"frequency_cm-1": 356, "symmetry": "B", "relative_intensity": null, "raman_active": false, "kinetic_energy": "S 100%"}, {"frequency_cm-1": 364, "symmetry": "E1 (⊥ c)", "relative_intensity": 21, "raman_active": true, "kinetic_energy": "S 85%"}, {"frequency_cm-1": 370, "symmetry": "E2", "relative_intensity": null, "raman_active": true, "kinetic_energy": "S 82%, Sn 16%"}, {"frequency_cm-1": 388, "symmetry": "B", "relative_intensity": null, "raman_active": false, "kinetic_energy": "S 81%, Sn 19%"}, {"frequency_cm-1": 391, "symmetry": "A (∥ c)", "relative_intensity": 13, "raman_active": true, "kinetic_energy": "S 82%, Sn 18%"}]}, "ground_state": {"method": "r²SCAN", "program": "our DFT code", "energy_above_hull_meV_per_atom": 21, "magnetic_order_without_4f_moments": "none"}, "notes_on_the_results": {"notes": ["The second strongest line, at 197 cm⁻¹, is 82% as strong as the strongest, so a small error could make them change places.", "The Born charges, as means over directions and each element's atoms, are 4.02 for Ho, 0.25 for Cu, 3.42 for Sn and −2.25 for S. A line's dipole needn't follow from the mean Born charges, since their principal values run from −2.88 to −1.59 for S."]}, "run_times": {"this_property": ["Our DFT code, r²SCAN DFPT Γ-point phonons, permittivity and Born charges with their ground state (24 atoms, 45 k-points, 288-point k-mesh for the field's response in a reduced basis): 37 min on 16 vCPUs (Intel Xeon)."]}}